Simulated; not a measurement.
{"formula": "Cs4SrSn3Se9", "space_group": "R3", "property": "band gap under pressure", "method": {"name": "r²SCAN+rVV10, from cells of slightly less and more volume with the shape and atoms relaxed, at 0 K", "program": "dft", "known_error": "In our tests of r²SCAN on nine mostly stiff crystals without moments, the gap's dE/d ln V was on average 1.0 eV from the measured one and its dE/dP 7 meV per GPa, though a soft crystal's error per GPa can be many times that."}, "notes": ["The slopes leave out spin–orbit coupling, which can change them.", "The remaining notes are on the crystal's structure and ground state.", "The gap in r²SCAN+rVV10 is typically 20 to 30% too narrow, by our tests."], "caution": "Some of these results are doubtful; see the notes after them.", "values": {"gap_slope_with_pressure_meV_per_GPa": 41.3, "gap_slope_with_log_volume_eV": -0.83, "least_direct_gap_slope_with_log_volume_eV": -0.84, "hydrostatic_bulk_modulus_GPa": 20.0}, "structure": {"cell": {"a": 14.534, "c": 9.732}, "sites": [["Cs", "3a", 0, 0, 0], ["Cs", "9b", 0.0043, 0.5614, 0.3191], ["Sr", "3a", 0, 0, 0.4622], ["Sn", "9b", 0.0149, 0.4426, 0.9172], ["Se", "9b", 0.0268, 0.4331, 0.6545], ["Se", "9b", 0.0312, 0.8372, 0.2918], ["Se", "9b", 0.1719, 0.0545, 0.6874]], "relaxed_in": "r²SCAN+rVV10", "starting_structure": "a measured one from the Crystallography Open Database"}, "ground_state": {"method": "r²SCAN+rVV10", "program": "dft", "energy_above_hull_meV_per_atom": 0, "band_gap_eV": 2.11, "band_gap_with_spin_orbit_eV": 2.07, "magnetic_order": "none"}, "notes_on_the_results": {"notes": ["With 2% less and more volume (steps of 0.02 in ln V), and the shape and atoms relaxed, the pressure changes by +0.42 and −0.38 GPa, which is a bulk modulus of 20.0 GPa. Each 1% of volume changes a by 0.39% and c by 0.22%.", "The r²SCAN+rVV10 gap changes by +16 meV when squeezed and by −17 meV when stretched, so dE/d ln V is −0.83 eV and dE/dP is 41.3 meV per GPa.", "The gap stays direct, so the least direct gap has nearly the same slope.", "A slope of under 1 eV in the volume is within the method's error, so even its sign is unsure."]}, "run_times": {"this_property": ["r²SCAN+rVV10 relaxation in a fixed cell, 5 runs (17 atoms, 80 k-points): from 18 s (1 step) to 49 s (5 steps) on 16 vCPUs (AMD EPYC), summing to 2.7 min.", "r²SCAN+rVV10 single point with band energies, 3 runs (17 atoms, 3×3×3 k-mesh): from 13 s (bands at 17 k-points) to 15 s (bands at 18 k-points) on 16 vCPUs (AMD EPYC), summing to 42 s.", "Together these used 55 vCPU-minutes."]}}